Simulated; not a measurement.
{"formula": "Ti11Ir4Ga9", "space_group": "Cmmm", "property": "magnetic ground state among collinear orders", "method": {"name": "r²SCAN", "program": "dft", "known_error": "On metals with no moment on V to Ni or in an f shell in our tests, it told rightly whether a magnet has a net moment or is an antiferromagnet in 4 of 7, gave moments to 7 of 18 that have no magnetic order, and made weak magnets' moments several times too large. Its competing phases and elements may have used any of our builds. Put on one zero, their energies agreed within 0.13 meV per atom in nine of ten, but about one magnetic run in fifty ended in another state."}, "notes": ["The moments are spins alone, and a site's is that within a sphere whose radius is about 0.4 of its atom's shortest bond.", "A label such as Ti1 counts that element's sites, in the structure's order.", "The values with spin–orbit coupling rest on a further run, with no atom moved and the spins started along c. All the others leave it out.", "r²SCAN can give a metal moments that are too large, or that the real one lacks, and can choose the wrong order."], "caution": "Some of these results are doubtful; see the notes after them.", "values": {"magnetic_order": "antiferromagnetic", "kind_of_order_is_decided_in_this_method": false, "net_moment_μB_per_formula_unit": 0.0, "site_moments_μB": {"Ti1": [0.61, -0.61], "Ti3": [0.72, -0.72], "Ti5": [0.46, -0.46]}, "with_spin_orbit": {"sizes_of_spin_moments_μB": {"Ti": {"from": 0.01, "to": 0.72}}}, "without_it_on_the_same_k_points": {"sizes_of_spin_moments_μB": {"Ti": {"from": 0.01, "to": 0.71}}}, "list_of_orders": [{"order": "the ground state's order (spins opposed in none of the Ti5–Ti5 pairs at 2.78 Å, none of the Ti3–Ti5 pairs at 2.93 Å, all of the Ti1–Ti1 pairs at 2.95 Å, all of the Ti5–Ti5 pairs at 2.95 Å and none of the Ti3–Ti3 pairs at 7.32 Å)", "energy_meV_per_magnetic_atom": -2.3}, {"order": "parallel spins (0.4 μB on Ti)", "energy_meV_per_magnetic_atom": 0}, {"order": "spins opposed in none of the Ti5–Ti5 pairs at 2.78 Å, half of the Ti3–Ti5 pairs at 2.93 Å, none of the Ti5–Ti5 pairs at 2.95 Å and none of the Ti3–Ti3 pairs at 7.32 Å (0.4 μB on only 6/7 of the Ti)", "energy_meV_per_magnetic_atom": 4.3}, {"order": "spins opposed in all of the Ti5–Ti5 pairs at 2.78 Å, none of the Ti3–Ti5 pairs at 2.93 Å, none of the Ti5–Ti5 pairs at 2.95 Å and all of the Ti3–Ti3 pairs at 7.32 Å (0.2 to 0.5 μB on only 6/7 of the Ti)", "energy_meV_per_magnetic_atom": 21}]}, "structure": {"cell": {"a": 12.924, "b": 19.892, "c": 2.951}, "sites": [["Ti", "2a", 0, 0, 0], ["Ti", "4g", 0.3038, 0, 0], ["Ti", "4i", 0, 0.1618, 0], ["Ti", "4i", 0, 0.3775, 0], ["Ti", "8p", 0.2258, 0.1823, 0], ["Ir", "8q", 0.1615, 0.3967, 0.5], ["Ga", "2c", 0.5, 0, 0.5], ["Ga", "8q", 0.1016, 0.2671, 0.5], ["Ga", "8q", 0.1378, 0.0754, 0.5]], "relaxed_in": "r²SCAN", "starting_structure": "a calculated one from the Alexandria database"}, "ground_state": {"method": "r²SCAN", "program": "dft", "energy_above_hull_meV_per_atom": 40}, "notes_on_the_results": {"notes": ["By their coarse meshes of k-points, the list's energies can be several meV off.", "The crystal's relaxation moved far from the starting structure.", "The magnetic order is undecided, since the lowest states are too close to rank with confidence. One of them has a net moment of 3.3 μB per formula unit, and the values are for another. Spins are parallel out to 2.76 Å, and opposed in all of the Ti1–Ti1 pairs at 2.95 Å and in all of the Ti3–Ti3 pairs at 2.95 Å. The spins form alternating (001) layers, 3.0 Å apart.", "This is the lowest state found from 36 collinear starts. The list's distances and energies, per magnetic atom, are from rougher runs with fewer k-points, on the structure relaxed from parallel spins. With the two compared states relaxed and with the full k-points, this state lies 1.9 meV per magnetic atom below parallel spins. The list leaves out further states, from +5.3 up. The atoms that count as magnetic here are 7/11 of the Ti."]}}